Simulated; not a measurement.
{"formula": "RbCO2F", "space_group": "P2_1/m", "property": "spin–orbit splittings at the band edges", "method": {"name": "r²SCAN with spin–orbit coupling", "program": "dft", "known_error": "In our tests on 11 semiconductors with no atom heavier than tellurium, r²SCAN's split-off energies were typically 5% under the measured ones (in Carrier and Wei, arXiv:cond-mat/0403409), while its gaps are usually too narrow, and its spin splittings have had only one test against measurement (Sakano et al., arXiv:1205.3005)."}, "notes": ["The bands, and so the gap, were made self-consistent with spin–orbit coupling, with no atom moved.", "The crystal has an inversion, which with time reversal keeps every level twofold, so no band's spins are split.", "Coordinates of k are in the reciprocal axes of the conventional cell.", "The remaining notes are on the crystal's structure and ground state.", "The gap in r²SCAN is typically 20 to 30% too narrow, by our tests."], "values": {"r²SCAN_gap_without_the_coupling_eV": 5.8, "r²SCAN_gap_with_the_coupling_eV": 5.8, "valence_top_at": "near k = (0.44, 0, 0.28)", "conduction_bottom_at": "Γ", "valence_spin_splitting_meV": 0, "valence_spin_splitting_coefficient_α_eV_Å": 0, "conduction_spin_splitting_meV": 0, "conduction_spin_splitting_coefficient_α_eV_Å": 0}, "structure": {"cell": {"a": 4.685, "b": 5.721, "c": 7.102, "beta": 107.21}, "sites": [["Rb", "2e", 0.0917, 0.25, 0.2752], ["C", "2e", 0.4809, 0.25, 0.7356], ["O", "4f", 0.385, 0.052, 0.6967], ["F", "2e", 0.7972, 0.25, 0.8559]], "relaxed_in": "r²SCAN", "starting_structure": "a calculated one, made by putting other elements into a structure from the Materials Project or the Crystallography Open Database and relaxing it with the learned potential PET-OMat"}, "ground_state": {"method": "r²SCAN", "program": "dft", "energy_above_hull_meV_per_atom": 14, "magnetic_order": "none"}, "notes_on_the_results": {"notes": ["Without the coupling, neither edge is a threefold level that lies clear of the other bands, so no split-off energy is given."]}, "run_times": {"this_property": ["r²SCAN+SOC single point with band energies (10 atoms, 48 k-points, with a search for the band edges over many further k-points): 8 s on 16 vCPUs (Intel Xeon)."]}}